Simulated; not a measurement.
{"formula": "MgAl2O4", "space_group": "Pnma", "property": "band gap", "method": {"name": "HSE06, without phonons or spin–orbit coupling, but for the values that name the coupling", "program": "dft"}, "notes": ["The remaining notes are on the crystal's structure and ground state.", "The measured crystal that matches it was made under high pressure, and may be only metastable at normal pressure.", "A real form can lie above another if it is made at high pressure or temperature. DFT can also misrank two forms, as r²SCAN puts rutile above anatase, and hcp Co above bcc."], "values": {"band_gap_eV": 7.14, "gap_type": "direct", "valence_top_at": "Γ", "conduction_bottom_at": "Γ", "least_direct_gap_eV": 7.14, "band_gap_with_spin_orbit_eV": 7.14}, "structure": {"cell": {"a": 8.661, "b": 2.784, "c": 9.932}, "sites": [["Mg", "4c", 0.2451, 0.25, 0.1524], ["Al", "4c", 0.0585, 0.25, 0.3834], ["Al", "4c", 0.0868, 0.25, 0.8967], ["O", "4c", 0.0883, 0.25, 0.5706], ["O", "4c", 0.2992, 0.25, 0.8315], ["O", "4c", 0.3799, 0.25, 0.5292], ["O", "4c", 0.4638, 0.25, 0.2838]], "relaxed_in": "r²SCAN", "starting_structure": "a measured one from the Crystallography Open Database"}, "ground_state": {"method": "r²SCAN", "program": "dft", "energy_above_hull_meV_per_atom": 90, "band_gap_eV": 6.24, "magnetic_order": "none"}, "notes_on_the_results": {"notes": ["Spin–orbit coupling doesn't change the gap in r²SCAN on this structure, and so is taken not to change HSE06's.", "The remaining notes are on the crystal's structure and ground state.", "The crystal lies 90 meV per atom above another structure of this formula, a measured one (COD 9005807) in space group Fd-3m."], "on_the_method": {"known_error": "In our tests on 19 crystals other than halides to which it gave over 6 eV, HSE06 missed the measured gap, mostly an edge of absorption, by 0.65 eV on average, and was usually too narrow."}}, "run_times": {"this_property": ["HSE06 single point (28 atoms, 24 k-points): 37 s on 16 vCPUs (AMD EPYC).", "r²SCAN+SOC single point with band energies (28 atoms, 40 k-points, with a search for the band edges): 7.1 min on 16 vCPUs (AMD EPYC).", "Together these used 2.1 vCPU-hours.", "Of these, the runs added for a study of the band edges with spin–orbit coupling used 1.9 vCPU-hours."]}}